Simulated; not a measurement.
{"formula": "CaAl2SiO6", "space_group": "P1", "property": "elastic stiffness", "method": {"name": "r²SCAN, from the stresses under strains of about 1% with the atoms relaxed, at 0 K", "program": "dft", "known_error": "In our tests of r²SCAN on semiconductors and insulators without moments, the bulk modulus was typically 6% from the measured one (167 crystals), and the shear modulus 4%, mostly too high (57)."}, "notes": ["The constants are the independent ones, in Voigt's notation, with x along a and y in the plane of a and b.", "The first three moduli are a polycrystal's, as Hill's means of Reuss's and Voigt's bounds, and they give the sound speeds and the Debye temperature. The hydrostatic bulk modulus is a single crystal's, in the limit of zero pressure. The minimum conductivity is Cahill's estimate of what vibrations alone would carry in the same solid fully disordered, at high temperature, and isn't the crystal's.", "An elastically stable crystal can still have unstable vibrations.", "The remaining notes are on the crystal's structure and ground state.", "The gap in r²SCAN is typically 20 to 30% too narrow, by our tests."], "values": {"bulk_modulus_GPa": 146, "shear_modulus_GPa": 84.4, "young_modulus_GPa": 212, "poisson_ratio": 0.26, "elastically_stable": true, "elastic_constants_GPa": {"C11": 270, "C12": 80.0, "C13": 83.6, "C22": 258, "C23": 104, "C33": 280, "C44": 97.0, "C55": 67.7, "C66": 90.4, "C14": -4.3, "C15": 23.3, "C16": 5.4, "C24": -3.3, "C25": 18.5, "C26": 5.9, "C34": -8.1, "C35": 15.2, "C36": 3.7, "C45": 3.1, "C46": 22.9, "C56": -6.9}, "density_g_per_cm3": 3.44, "hydrostatic_bulk_modulus_GPa": 142, "bulk_modulus_bounds_GPa": [142, 149], "shear_modulus_bounds_GPa": [81.8, 87.0], "universal_anisotropy_index": 0.37, "bulk_over_shear_modulus": 1.73, "young_moduli_along_x_y_z_GPa": [230, 208, 226], "linear_compressibilities_along_x_y_z_per_TPa": [2.55, 2.43, 2.05], "longitudinal_sound_speed_km_per_s": 8.67, "transverse_sound_speed_km_per_s": 4.96, "mean_sound_speed_km_per_s": 5.51, "debye_temperature_K": 748, "minimum_lattice_thermal_conductivity_W_per_m_K": 2.2}, "measured": ["Measured on CaAl2SiO6 (alloy, C2/c): Debye temperature 820 K (calorimetric, T^3 law applied to the lowest-temperature adiabatic heat capacities).", "Measured on CaAl2SiO6 (Ca-Al-pyroxene, C2/c): density 3.438 g/cm³ (298 K).", "Measured on CaAl2SiO6 (pyroxene, C2/c): density 3.36 g/cm³.", "Measured on CaAl2SiO6 (kushiroite, C2/c): density 3.4 g/cm³."], "structure": {"cell": {"a": 5.28, "b": 8.648, "c": 9.615, "alpha": 90.12, "beta": 106.12, "gamma": 90.59}, "sites": [["Ca", "1a", 0, 0, 0], ["Ca", "1a", -0.0019, 0.4961, 0.502], ["Ca", "1a", 0.5036, 0.8744, 0.498], ["Ca", "1a", 0.5082, 0.3776, 0], ["Al", "1a", 0.0011, 0.5956, -0.0012], ["Al", "1a", 0.0095, 0.0969, 0.498], ["Al", "1a", 0.041, 0.283, 0.2143], ["Al", "1a", 0.4616, 0.5856, 0.2845], ["Al", "1a", 0.4666, 0.0895, 0.7876], ["Al", "1a", 0.4903, 0.2794, 0.5042], ["Al", "1a", 0.5071, 0.7755, 0.0013], ["Al", "1a", 0.5371, 0.5922, 0.715], ["Si", "1a", 0.0355, 0.7859, 0.7089], ["Si", "1a", 0.5391, 0.0876, 0.21], ["Si", "1a", 0.9672, 0.2841, 0.7891], ["Si", "1a", 0.971, 0.7808, 0.2922], ["O", "1a", 0.0557, 0.4548, 0.8552], ["O", "1a", 0.0646, 0.9478, 0.3648], ["O", "1a", 0.1214, 0.7735, 0.8871], ["O", "1a", 0.1233, 0.2648, 0.4017], ["O", "1a", 0.2243, 0.1756, 0.854], ["O", "1a", 0.2254, 0.6701, 0.3566], ["O", "1a", 0.2647, 0.7154, 0.6457], ["O", "1a", 0.2838, 0.1984, 0.1478], ["O", "1a", 0.3669, 0.6097, 0.0953], ["O", "1a", 0.3772, 0.1011, 0.5985], ["O", "1a", 0.4286, 0.4182, 0.6336], ["O", "1a", 0.4418, 0.92, 0.1388], ["O", "1a", 0.5637, 0.4134, 0.3713], ["O", "1a", 0.5724, 0.9203, 0.8775], ["O", "1a", 0.6362, 0.0971, 0.3885], ["O", "1a", 0.6384, 0.6099, 0.9031], ["O", "1a", 0.7394, 0.7088, 0.3542], ["O", "1a", 0.7425, 0.2138, 0.8576], ["O", "1a", 0.7648, 0.1595, 0.1429], ["O", "1a", 0.7766, 0.6756, 0.6431], ["O", "1a", 0.871, 0.265, 0.6114], ["O", "1a", 0.8844, 0.7734, 0.1146], ["O", "1a", 0.9425, 0.4549, 0.1281], ["O", "1a", 0.9484, 0.9533, 0.6366]], "relaxed_in": "r²SCAN", "starting_structure": "a calculated one from the Open Quantum Materials Database"}, "ground_state": {"method": "r²SCAN", "program": "dft", "energy_above_hull_meV_per_atom": 21, "magnetic_order": "none"}, "run_times": {"this_property": ["r²SCAN relaxation in a fixed cell for the elastic constants, 13 runs (40 atoms, 54 k-points): from 52 s to 2.7 min (both of those: 5 steps) on 16 vCPUs, summing to 22 min."]}}